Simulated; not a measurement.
{"formula": "CuHfF6", "space_group": "Fm-3m", "property": "magnetic ground state among collinear orders", "method": {"name": "r²SCAN", "program": "dft", "known_error": "On insulators without a U in our tests, it told rightly whether a magnet has a net moment or is an antiferromagnet in 124 of 135, missed measured ordered moments by 0.4 μB on average, and gave an order to 9 of 22 that really have none. Its competing phases and elements may have used one too. Put on one zero, their energies agreed within 0.13 meV per atom in nine of ten, but about one magnetic run in fifty ended in another state."}, "notes": ["The moments are spins alone, and a site's is that within a sphere whose radius is about 0.4 of its atom's shortest bond.", "The values with spin–orbit coupling rest on a further run, with no atom moved and the spins started along c. All the others leave it out."], "caution": "Some of these results are doubtful; see the notes after them.", "values": {"magnetic_order": "ferromagnetic", "kind_of_order_is_decided_in_this_method": false, "net_moment_μB_per_formula_unit": 1.0, "magnetisation_T": 0.091, "site_moments_μB": {"Cu": 0.82, "F": [0.05, 0.01]}, "with_spin_orbit": {"sizes_of_spin_moments_μB": {"Cu": 0.82}, "net_spin_moment_μB_per_formula_unit": 1.0}, "without_it_on_the_same_k_points": {"sizes_of_spin_moments_μB": {"Cu": 0.82}, "net_spin_moment_μB_per_formula_unit": 1.0}}, "structure": {"cell": {"a": 8.013}, "sites": [["Cu", "4a", 0, 0, 0], ["Hf", "4b", 0.5, 0.5, 0.5], ["F", "24e", 0.2504, 0, 0]], "relaxed_in": "r²SCAN", "starting_structure": "a calculated one from the Open Quantum Materials Database"}, "ground_state": {"method": "r²SCAN", "program": "dft", "energy_above_hull_meV_per_atom": 49}, "notes_on_the_results": {"notes": ["The lowest orders that were compared lie within 1 meV per magnetic atom of each other, so in this method the crystal would order only below about 10 K, if at all, unless other pairs of spins couple more strongly.", "Another structure of this formula, one built by analogy in space group R-3, lies 7 meV per atom below the crystal.", "The magnetic order is undecided, since the lowest states are too close to rank with confidence. One of them has opposed spins and no net moment, and the values are for another.", "This is the lowest state found from 20 collinear starts. With the two compared states relaxed and with the full k-points, the best other state, in which the share of Cu–Cu pairs that are opposed is half at 5.63 Å, lies within 0.1 meV per Cu of it.", "Parallel spins gain 219 meV per Cu on leaving the crystal's symmetry, under which the electrons share a degenerate level's orbitals equally. That comes from filling some of those orbitals rather than others, together with the distortion, and mostly from the filling if the atoms hardly move.", "A distortion to a lower symmetry strains the crystal by up to 2.5% and shifts atoms by up to 0.07 Å, which is averaged out in the structure that is given. Before that averaging, Cu has 6 F (2 at 1.89 and 4 at 2.07 Å).", "Without a U, the gap in r²SCAN of a compound with moments on an open d shell can be several times too narrow."]}}